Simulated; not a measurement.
{"formula": "SrPTe3", "space_group": "P2_1/c", "property": "point defect", "of": {"defect": "Se on P's site"}, "method": {"name": "DD-RSH-CAM supercell at one k-point, with the atoms held where r²SCAN+rVV10 left them after a search in PBEsol, and corrected for its size", "program": "VASP 6.6.1, with our DFT code for the band gap and the permittivities, and pydefect 0.10.1 for the correction", "known_error": "Seventeen donors' levels were 0.19 eV from measured ones on average, but the six deeper than 0.1 eV were 0.4 off and the worst 1.7."}, "notes": ["Charges from +1 to −3 were calculated, in a supercell of 60 atoms whose images lie 11.2 Å apart. There, at one mean-value k-point, away from Γ, VASP relaxed 20 defect structures with PBEsol, and then, with r²SCAN+rVV10, the best at each charge that the defect held. A relaxation stops, often at its first step in the second functional, once it is predicted to gain under 4 meV more in the first or 8 meV in the second, and that gain is counted. One that runs out of steps may have up to 50 meV left. The size correction (after Kumagai and Oba) uses a static permittivity of 11.3 to 13.6 by axis.", "Only the nearest neighbours are listed, so longer bonds may be left out.", "The remaining notes are on the crystal's structure and ground state.", "The gap in r²SCAN+rVV10 is typically 20 to 30% too narrow, by our tests."], "caution": "Some of these results are doubtful; see the notes after them.", "values": {"host_band_gap_eV": 1.94, "stable_charges": [1, -1, -3], "further_charges_may_be_stable": true, "transition_levels": [{"charges": "+1/-1", "above_valence_band_eV": 1.25, "below_conduction_band_eV": 0.69}, {"charges": "-1/-3", "above_valence_band_eV": 1.83, "below_conduction_band_eV": 0.11}]}, "structure": {"cell": {"a": 7.653, "b": 8.181, "c": 12.729, "beta": 124.59}, "sites": [["Sr", "4e", 0.2223, 0.1022, 0.2546], ["P", "4e", 0.1124, 0.6027, 0.0591], ["Te", "4e", 0.1226, 0.1913, 0.9482], ["Te", "4e", 0.2696, 0.715, 0.9503], ["Te", "4e", 0.3774, 0.0102, 0.7705]], "relaxed_in": "r²SCAN+rVV10", "starting_structure": "a calculated one from the Alexandria database"}, "ground_state": {"method": "r²SCAN+rVV10", "program": "our DFT code", "energy_above_hull_meV_per_atom": 32, "magnetic_order": "none"}, "notes_on_the_results": {"notes": ["VASP then ran DD-RSH-CAM on five of the defect's structures and on the perfect cell, with the atoms held. Those are the states that were stable in r²SCAN or might become so, and the hybrid hasn't tested any other charge. The valence-band top is the perfect cell's highest level, moved by r²SCAN's step from its k-point to the true top, and the gap of 1.9 eV is DD-RSH-CAM's by our DFT code. These values leave out spin–orbit coupling, which narrows the ground state's gap by 0.06 eV. DD-RSH-CAM's share of exact exchange falls from 100% at short range to 11% at long range, which is the inverse of the crystal's electronic permittivity, and is half way between at 0.4 Å.", "As the Fermi level rises through the gap, the defect's charge goes from +1 to −1, then −3. (+1/−1) lies 1.25 eV above the valence-band top and 0.69 eV below the conduction-band bottom. It takes more than one electron at once (negative U), and there the charge 0 lies 0.14 eV higher. (−1/−3) lies 1.83 eV above the valence-band top and 0.11 eV below the conduction-band bottom. It takes more than one electron at once, but there the charge −2 lies 0.09 eV higher, so near that a negative U isn't shown.", "Counting from the valence-band top, the study from r²SCAN+rVV10's energies, in HSE06's gap of 1.9 eV, has (+1/−1) at 1.10 eV; (−1/−3) at 1.75 eV. That puts (+1/−1) 0.75 eV and (−1/−3) 0.10 eV below HSE06's conduction-band bottom.", "At a charge of +1, it has 1 P at 2.39 Å and 2 Te at 2.56 to 2.79 Å, where P had 1 P at 2.26 Å and 3 Te at 2.43 to 2.47 Å (of which 1 Te is now 3.12 Å away), and one Te atom has moved 0.8 Å away from the defect's site. At a charge of −1, it has 3 Te at 2.59 to 2.79 Å, where P had 1 P at 2.26 Å and 3 Te at 2.43 to 2.47 Å (of which 1 P is now 3.55 Å away), and lies 1.5 Å off the site. At a charge of −3, it has 3 Te at 2.62 to 3.13 Å and 1 P at 2.73 Å, where P had 1 P at 2.26 Å and 3 Te at 2.43 to 2.47 Å, and lies 0.8 Å off the site, and 2 Te atoms have moved 0.8 to 0.9 Å off their sites.", "That near the conduction-band bottom, and at so high a charge, (−1/−3) may not lie in the gap at all, given the error of the correction for the cell's size."]}, "run_times": {"this_property": ["Our DFT code, r²SCAN DFPT permittivity and Born charges with their ground state (20 atoms, 24 k-points, further k-points of its own for the field's response): 3.8 min on 16 vCPUs (Intel Xeon).", "Our DFT code, RPA@r²SCAN dielectric matrix at one q-point with its ground state (20 atoms, 1 k-point, 2,737 empty bands, 100 eV screening cutoff): 3.5 min on 16 vCPUs (Intel Xeon).", "Our DFT code, DD-RSH-CAM single point (20 atoms, 24 k-points): 3.5 min on 32 vCPUs (Intel Xeon).", "Our DFT code, DD-RSH-CAM's screened stand-in single point with band energies (20 atoms, 24 k-points, bands at 6 k-points): 8.0 min on 32 vCPUs (Intel Xeon).", "Our DFT code, r²SCAN single point (20 atoms, 18 k-points): 14 s on 4 vCPUs (Intel Xeon).", "Our DFT code, r²SCAN single point (20 atoms, 60 k-points): 16 s on 16 vCPUs (AMD EPYC).", "Our DFT code, r²SCAN single point with band energies, 4 runs (20 atoms): from 18 s (36 k-points, bands at 4 k-points) to 29 s (18 k-points, bands at 70 k-points) on 16 vCPUs, summing to 96 s.", "Our DFT code, r²SCAN single point with band energies (20 atoms, 18 k-points, bands at 8 k-points): 21 s on 4 vCPUs (Intel Xeon).", "Our DFT code, HSE06 single point with band energies (20 atoms, 24 k-points, bands at 6 k-points): 9.5 min on 32 vCPUs (Intel Xeon).", "Our DFT code, r²SCAN DFPT Γ-point phonons, permittivity and Born charges with their ground state (20 atoms, 24 k-points, further k-points of its own for the field's response): 1.8 min on 16 vCPUs (AMD EPYC).", "pydefect, finite-size charge corrections, 25 runs: 2 to 3 s each on 4 vCPUs (AMD EPYC), summing to 61 s.", "Its runs, timed or not, include those on the perfect crystal, and the semilocal search for the defect's structures."]}}